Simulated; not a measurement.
{"formula": "Ca2Co3O8", "space_group": "P6_3mc", "property": "effective masses", "method": {"name": "r²SCAN+U without spin–orbit coupling or phonons, as the bare bands' conductivity masses, averaged over each edge's carriers at 300 K", "program": "The DFT code and BoltzTraP2 26.3.1"}, "notes": ["A carrier's mass is the harmonic mean over directions.", "The distance to the next band is the least at one k-point, among the states within 0.1 eV of the edge.", "A density-of-states mass is that of one band with both spins which would hold as many carriers.", "The moments are held in their order, which a real crystal may have lost at 300 K. Another order, even of nearly the same energy, can halve or double a heavy mass.", "Values are capped at 50 mₑ. A heavier mass is only rough, and the interpolation's noise can make it far too light.", "These masses can depend strongly on the U, and with the same U two codes differed by a quarter in one of our tests. Real carriers in such a crystal may hop as small polarons, which are left out.", "Coordinates of k are in the reciprocal axes of the conventional cell.", "The remaining notes are on the crystal's structure and ground state.", "In our tests on oxides, the gap in r²SCAN with a U missed measured ones by 0.5 eV on average, and was about as often too wide as too narrow.", "r²SCAN+U can choose the wrong magnetic order, or give one to a crystal that really has none."], "caution": "Some of these results are doubtful; see the notes after them.", "values": {"electron_mass_mₑ": 2.6, "electron_masses_by_direction_mₑ": {"in the ab plane": 1.7, "along c": "over 50"}, "electron_density_of_states_mass_mₑ": 5.6, "effective_density_of_conduction_states_at_300_K_per_cm3": 3.3e+20, "conduction_bottom_at": "H", "distance_to_the_next_conduction_band_of_its_spin_eV": 0.0, "distance_to_the_conduction_bottom_of_the_other_spin_eV": 0.33, "hole_mass_mₑ": 4.7, "hole_masses_by_direction_mₑ": {"in the ab plane": 3.4, "along c": 23}, "hole_density_of_states_mass_mₑ": 7.4, "effective_density_of_valence_states_at_300_K_per_cm3": 5.1e+20, "valence_top_at": "near k = (0.32, 0.32, 0)", "distance_to_the_next_valence_band_of_its_spin_eV": 0.0, "distance_to_the_valence_top_of_the_other_spin_eV": 0.33}, "structure": {"cell": {"a": 5.766, "c": 10.441}, "sites": [["Ca", "2b", "1/3", "2/3", 0], ["Ca", "2b", "1/3", "2/3", 0.4146], ["Co", "6c", 0.1644, 0.8356, 0.6922], ["O", "2a", 0, 0, 0.0962], ["O", "2b", "1/3", "2/3", 0.7872], ["O", "6c", 0.1516, 0.8484, 0.2808], ["O", "6c", 0.4786, 0.5214, 0.5956]], "relaxed_in": "r²SCAN+U (U = 2.3 eV on Co)", "starting_structure": "a calculated one from the Alexandria database"}, "ground_state": {"method": "r²SCAN+U", "program": "dft", "energy_above_hull_meV_per_atom": 134, "magnetic_order": "ferromagnetic", "kind_of_order_is_decided_in_this_method": false}, "notes_on_the_results": {"notes": ["The conduction band comes within 0.02 eV of its bottom at a point near k = (0.32, 0.32, 0) too.", "Electrons, whose edge lies at H: 1.73 mₑ in the ab plane and 520 along c, with a harmonic mean of 2.59. Their band comes within 0.02 eV of that edge at a point near k = (0.32, 0.32, 0), where the gap counts as direct. Their density-of-states mass, that of one band with both spins which would hold as many carriers as all their valleys do, is 5.62 mₑ. Two bands of one spin meet at the edge, to within 5 meV. The other spin's edge lies about 0.33 eV higher.", "The gap of these bands, 1.27 eV, is well under HSE06's, 2.15, but HSE06 can overstate the gaps of such compounds, so either may be the nearer.", "The remaining notes are on the crystal's structure and ground state.", "Another structure of this formula, one from the Materials Project in space group P-1, lies 94 meV per atom below the crystal.", "The magnetic order is undecided, since the lowest states are too close to rank with confidence."], "on_the_method": {"known_error": "We have no test on magnets or on bands as narrow as its holes', whose masses depend strongly on the functional and the U, and whose real carriers often hop as small polarons."}}, "run_times": {"this_property": ["r²SCAN+U single point with band energies, 6 runs (26 atoms, 196 k-points, spin-polarised): from 28 s (bands at 2 k-points) to 2.0 min (bands at 320 k-points) on 16 vCPUs, summing to 7.8 min.", "BoltzTraP2, band interpolation and Boltzmann transport (26 atoms, 17 bands, 102 irreducible k-points): 6 s on 4 vCPUs (AMD EPYC).", "Together these used 2.1 vCPU-hours."]}}